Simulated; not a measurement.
{"formula": "Li2PuAt6", "space_group": "P-31m", "property": "relaxed structure and formation energy", "method": {"name": "r²SCAN+rVV10", "program": "dft", "known_error": "On compounds of Pa to Cm in our tests, with or without rVV10, it missed over 50 measured formation enthalpies by 0.07 to 0.08 eV per atom and 147 volumes by 2.2% on average."}, "notes": ["DFT took every step of the relaxation. No distortion of lower symmetry was looked for, except any that an order of spins or orbitals brings, so the crystal may be unstable against one.", "The values with spin–orbit coupling rest on a further run, with no atom moved and the spins started along c. All the others leave it out. With Pa to Cm we haven't tested the coupling's effect on the formation energy against measurement, and it can differ much between functionals and between programs.", "The hull is built from a list of measured and predicted phases of these elements, in the same method. Most of those were relaxed by a learned potential and then loosely by DFT, which in a few left the potential's cell as it was.", "The density takes Pu's mass number as 244.", "Nearly all the compounds of At from which the hull is built are copies of like elements' compounds, so a missing competing phase is likelier than usual.", "Spin–orbit coupling, left out unless a result names it, is strong in At. In our r²SCAN tests it raised four astatides' formation energies by 0.2 eV per At atom, lowered KAtF₄'s by as much, and narrowed the astatides' gaps by up to 0.9 eV.", "A partly filled 5f shell has several states in r²SCAN, and a calculation can end in one that is up to 0.1 eV per atom above the lowest, with another gap and another ranking of the magnetic orders.", "The moments on plutonium are the spins alone, without the orbital moment, which opposes the spin and is usually as large or larger. The real moments on plutonium, and their order, may be quite different, or they may vanish. With five 5f electrons plutonium's real moment is about 1 μB at most, and with six it is zero, so a larger spin here doesn't mean a larger real moment.", "Its gap is called direct or indirect in the zone of the magnetic cell, which is twice as large as the crystal's primitive cell and folds its bands.", "Its band edges weren't searched for again with spin–orbit coupling, so its gap with that may be too wide. Its two gaps alone don't show whether spin–orbit coupling has inverted the bands.", "With spin–orbit coupling a gap in r²SCAN+rVV10 is usually too narrow, unless the bands are inverted, so it needn't be nearer the real one than the gap without.", "r²SCAN+rVV10 can choose the wrong magnetic order, or give one to a crystal that really has none."], "caution": "Some of these results are doubtful; see the notes after them.", "structure": {"cell": {"a": 7.525, "c": 7.065}, "sites": [["Li", "2c", "1/3", "2/3", 0], ["Pu", "1a", 0, 0, 0], ["At", "6k", 0.3359, 0, 0.2541]], "relaxed_in": "r²SCAN+rVV10", "before_relaxation": {"source": "a guess, made by putting other elements into a structure that a learned potential had relaxed, and scaling its cell", "space_group": "P-31m", "cell": {"a": 7.877, "c": 7.699}, "sites": [["Li", "2c", "1/3", "2/3", 0], ["Pu", "1a", 0, 0, 0], ["At", "6k", 0.3321, 0, 0.2332]]}}, "values": {"formation_energy_eV_per_atom": -0.999, "energy_above_hull_meV_per_atom": 18, "band_gap_eV": 0.45, "gap_is_direct": false, "least_direct_gap_eV": 0.47, "density_g_per_cm3": 7.28, "volume_Å3_per_atom": 38.49, "magnetic_order": "antiferromagnetic", "kind_of_order_is_decided_in_this_method": true, "net_moment_μB_per_formula_unit": 0.0, "formation_energy_with_spin_orbit_eV_per_atom": -0.922, "band_gap_with_spin_orbit_eV": 0.3, "dimensions_of_bonding": 2, "is_polar": false, "nearest_neighbours_Å": {"Li–At": 3.08, "Pu–At": 3.1}, "neighbours": {"Li": "6 At at 3.08 Å [LiAt₆ octahedron]", "Pu": "6 At at 3.10 Å [PuAt₆ octahedron]", "At": "2 Li at 3.08 Å and 1 Pu at 3.10 Å"}, "lowest_mixture_of_other_formulas": [{"formula": "LiAt", "space_group": "P6_3/mmc", "share_of_atoms": 0.444, "formation_energy_eV_per_atom": -1.147, "structure_is_by_analogy": true}, {"formula": "PuAt3", "space_group": "C2/m", "share_of_atoms": 0.444, "formation_energy_eV_per_atom": -1.142, "structure_is_by_analogy": true}, {"formula": "At", "share_of_atoms": 0.111}], "energy_above_that_mixture_meV_per_atom": 18}, "notes_on_the_results": {"notes": ["The strongest bonds, judged by their lengths, form layers, and the shortest contact between those is At–At at 4.26 Å.", "The formation energy is relative to bcc Li, distorted δ-Pu (not its usual form, antiferromagnetic in r²SCAN+rVV10, unlike the real metal) and solid At₂ (a calculated form, as the solid has never been made).", "Another structure of this formula, one built by analogy with a form of Li₂UI₆, in space group P-31c, lies 1 meV per atom below the crystal, which counts as a tie, and has nearly the same volume.", "Astatine and plutonium have no stable isotopes, so this crystal is radioactive.", "In its magnetic order, a distortion strains the crystal by up to 0.8% and shifts atoms by up to 0.02 Å, which is averaged out in the structure that is given.", "In r²SCAN+rVV10, a gap as narrow as this crystal's is often half the real one, or less."]}, "run_times": {"relaxation_and_ground_state": ["r²SCAN+rVV10 single point, 2 runs (9 atoms, spin-polarised): 93 s (4×4×4 k-mesh, light settings) and 2.0 min (3×3×3 k-mesh) on 4 vCPUs (Intel Xeon).", "r²SCAN+rVV10 single point, 11 runs (spin-polarised): from 13 s (9 atoms, 5×5×5 k-mesh, light settings) to 4.3 min (18 atoms, 96 k-points, light settings) on 16 vCPUs, summing to 14 min.", "r²SCAN+rVV10 relaxation, unconverged (9 atoms, 4×4×4 k-mesh, spin-polarised, 31 steps): 9.6 min on 16 vCPUs (Intel Xeon).", "r²SCAN+rVV10 relaxation, 4 runs (spin-polarised): from 21 s (9 atoms, 4×4×4 k-mesh, 2 steps) to 27 min (18 atoms, 36 k-points, 25 steps) on 16 vCPUs, summing to 30 min.", "r²SCAN+rVV10 single point with band energies, 3 runs (18 atoms, spin-polarised): from 43 s (16 k-points, bands at 13 k-points) to 5.0 min (60 k-points, bands at 95 k-points) on 16 vCPUs, summing to 9.2 min.", "r²SCAN+rVV10+SOC single point with band energies (18 atoms, 16 k-points, bands at 13 k-points): 6.5 min on 16 vCPUs (AMD EPYC).", "Together these used 19 vCPU-hours."]}}